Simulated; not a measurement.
{"formula": "YZrAu2", "space_group": "Amm2", "property": "relaxed structure and formation energy", "method": {"name": "r²SCAN", "program": "our DFT code", "known_error": "On alloys and other crystals with few anions or none in our tests, it missed measured formation enthalpies by 0.05 eV per atom and volumes by 1.5% on average. Its competing phases and elements may have used any of our builds. Put on one zero, their energies agreed within 0.13 meV per atom in nine of ten, but about one magnetic run in fifty ended in another state."}, "notes": ["A learned potential took the relaxation's first steps, and DFT finished it. No distortion of lower symmetry was looked for, except any that an order of spins or orbitals brings, so the crystal may be unstable against one.", "The values with spin–orbit coupling rest on a further run, with no atom moved. All the others leave it out. In our tests on six compounds, our DFT code and VASP differed by 0.01 eV per atom on average in the coupling's effect on the formation energy.", "The hull is built from a list of measured and predicted phases of these elements, in the same method. Most of those were relaxed by a learned potential and then loosely by DFT, which in a few left the potential's cell as it was.", "In our tests the cohesive energies of 22 transition metals missed by 0.4 eV per atom on average, and a compound carries its elements' errors in proportion.", "The states at the Fermi level are averaged over about 0.1 eV.", "A label such as Au1 counts that element's sites, in the structure's order.", "The formation energy is relative to hcp Y (ferromagnetic in r²SCAN, unlike the real metal; the moments lower that metal by about 40 meV per Y atom), ω-Zr (lower in r²SCAN than its usual form) and fcc Au.", "Our list of phases has no other structure of this formula, so none was compared."], "structure": {"cell": {"a": 4.5, "b": 3.612, "c": 10.808}, "sites": [["Y", "2a", 0, 0, 0], ["Zr", "2b", 0.5, 0, 0.2809], ["Au", "2a", 0, 0, 0.7319], ["Au", "2b", 0.5, 0, 0.5554]], "relaxed_in": "r²SCAN", "before_relaxation": {"source": "a calculated one from the Alexandria database", "space_group": "Pm", "cell": {"a": 3.605, "b": 4.577, "c": 5.59, "beta": 104.55}, "sites": [["Y", "1a", 0, 0, 0], ["Zr", "1b", 0.2573, 0.5, 0.5687], ["Au", "1a", 0.7006, 0, 0.4646], ["Au", "1b", 0.5447, 0.5, 0.1158]]}}, "values": {"formation_energy_eV_per_atom": -0.728, "energy_above_hull_meV_per_atom": 50, "cohesive_energy_eV_per_atom": 4.89, "band_gap_eV": 0.0, "states_at_fermi_level_per_eV_per_atom": 0.71, "unenhanced_sommerfeld_coefficient_mJ_per_K2_per_mol_of_atoms": 1.67, "density_g_per_cm3": 10.85, "volume_Å3_per_atom": 21.96, "magnetic_order": "none", "formation_energy_with_spin_orbit_eV_per_atom": -0.775, "band_gap_with_spin_orbit_eV": 0.0, "states_at_fermi_level_with_spin_orbit_per_eV_per_atom": 0.68, "dimensions_of_bonding": 3, "is_polar": true, "nearest_neighbours_Å": {"Y–Au": 2.9, "Zr–Au": 2.93}, "neighbours": {"Y": "7 Au (1 at 2.90, 4 at 2.95 and 2 at 3.09 Å), 2 Y at 3.61 Å and 6 Zr (4 at 3.73 and 2 at 3.78 Å)", "Zr": "7 Au (4 at 2.93, 1 at 2.97 and 2 at 3.03 Å), 2 Zr at 3.61 Å and 6 Y (4 at 3.73 and 2 at 3.78 Å)", "Au1": "3 Y (1 at 2.90 and 2 at 3.09 Å), 4 Zr at 2.93 Å and 2 Au at 2.95 Å", "Au2": "4 Y at 2.95 Å, 2 Au at 2.95 Å and 3 Zr (1 at 2.97 and 2 at 3.03 Å)"}, "lowest_mixture_of_other_formulas": [{"formula": "YAu", "space_group": "Cmcm", "share_of_atoms": 0.5, "formation_energy_eV_per_atom": -0.957, "structure_is_from": "the Materials Project"}, {"formula": "ZrAu", "space_group": "P4/nmm", "share_of_atoms": 0.5, "formation_energy_eV_per_atom": -0.599, "structure_is_by_analogy": true}], "energy_above_that_mixture_meV_per_atom": 50}, "notes_on_the_results": {"notes": ["The crystal's relaxation began in space group Pm with 4 atoms in the primitive cell, and ended within 0.03 Å of the higher symmetry of space group Amm2.", "No lower state came from starting with parallel or opposed spins."]}, "run_times": {"relaxation_and_ground_state": ["The learned potential PET-MAD, first guess at the structure, which DFT may not use (4 atoms): 19 s on 4 vCPUs (AMD EPYC).", "Our DFT code, r²SCAN single point, 11 runs: from 8 s (4 atoms, 360 k-points, light settings) to 30 s (8 atoms, 180 k-points, spin-polarised, light settings) on 4 vCPUs (AMD EPYC), summing to 3.1 min.", "Our DFT code, r²SCAN relaxation (4 atoms, 420 k-points, 8 steps): 33 s on 4 vCPUs (AMD EPYC).", "Our DFT code, r²SCAN relaxation, 2 runs (4 atoms): 30 s (440 k-points, 10 steps) and 40 s (2,340 k-points, 7 steps) on 16 vCPUs (AMD EPYC).", "Our DFT code, r²SCAN single point with band energies (4 atoms, 480 k-points, bands at 606 k-points): 12 s on 16 vCPUs (AMD EPYC).", "Our DFT code, r²SCAN single point with density of states (4 atoms, 1,728 k-points): 17 s on 16 vCPUs (AMD EPYC).", "Our DFT code, r²SCAN+SOC single point with density of states (4 atoms, 1,728 k-points): 40 s on 16 vCPUs (AMD EPYC).", "Together these used 53 vCPU-minutes."]}}